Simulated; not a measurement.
{"formula": "Ti2AlSn", "space_group": "I-4m2", "property": "plasma frequency and Fermi velocity", "method": {"name": "r²SCAN", "program": "The DFT code and BoltzTraP2 26.3.1", "known_error": "In our tests on 28 metals, its plasma frequencies missed the measured ones by 13% in the median and were mostly too high, most of all in the magnets Fe and FeSn, at 1.7 and 2.6 times the measured."}, "notes": ["BoltzTraP2 interpolated the bands from 278 irreducible k-points. The sums over the Fermi surface are at 300 K, without spin–orbit coupling. The plasma frequency is Drude's, unscreened. All electrons are taken to have one mean free path λ, which isn't calculated. Correlations that make electrons heavier are left out."], "values": {"plasma_frequency_eV": 3.7, "rms_fermi_velocity_1e5_m_per_s": 3.91, "resistivity_times_mean_free_path_1e-16_ohm_m2": 14.7, "lowest_plasma_frequency_eV": 3.59, "highest_plasma_frequency_eV": 3.75, "resistivity_times_mean_free_path_along_best_axis_1e-16_ohm_m2": 13.9, "resistivity_times_mean_free_path_along_worst_axis_1e-16_ohm_m2": 16.6}, "structure": {"cell": {"a": 3.966, "c": 8.983}, "sites": [["Ti", "2a", 0, 0, 0], ["Ti", "2c", 0, 0.5, 0.25], ["Al", "2b", 0, 0, 0.5], ["Sn", "2d", 0, 0.5, 0.75]], "relaxed_in": "r²SCAN", "starting_structure": "a calculated one from the Alexandria database"}, "ground_state": {"method": "r²SCAN", "program": "dft", "energy_above_hull_meV_per_atom": 68, "magnetic_order": "none"}, "notes_on_the_results": {"notes": ["The plasma frequency is 3.75 eV in the ab plane and 3.59 along c, with a root mean square of 3.70. On their own k-mesh, these sums have 0.60 states per eV and atom at the Fermi level.", "The resistivity times λ is 13.9 × 10⁻¹⁶ Ω m² in the ab plane and 16.6 along c, with a harmonic mean of 14.7."]}, "run_times": {"this_property": ["r²SCAN single point with band energies, 3 runs (4 atoms, 600 k-points): from 8 s (bands at 114 k-points) to 14 s (bands at 320 k-points) on 4 vCPUs (AMD EPYC), summing to 34 s.", "BoltzTraP2, band interpolation and Boltzmann transport, 2 runs (4 atoms, 4 bands): 4 s (114 irreducible k-points) and 4 s (278 irreducible k-points) on 4 vCPUs (AMD EPYC).", "Together these used 2.8 vCPU-minutes."]}}